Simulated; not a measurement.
{"formula": "Sc3Ni2", "space_group": "R-3", "property": "relaxed structure and formation energy", "method": {"name": "r²SCAN", "program": "dft", "known_error": "On alloys and other crystals with few anions or none in our tests, it missed measured formation enthalpies by 0.05 eV per atom and volumes by 1.5% on average. Its competing phases and elements may have used any of our builds. Put on one zero, their energies agreed within 0.13 meV per atom in nine of ten, but about one magnetic run in fifty ended in another state."}, "notes": ["A learned potential took the relaxation's first steps, and DFT finished it. No distortion of lower symmetry was looked for, except any that an order of spins or orbitals brings, so the crystal may be unstable against one.", "The hull is built from a list of measured and predicted phases of these elements, in the same method. Most of those were relaxed by a learned potential and then loosely by DFT, which in a few left the potential's cell as it was.", "In our tests the cohesive energies of 22 transition metals missed by 0.4 eV per atom on average, and a compound carries its elements' errors in proportion.", "The states at the Fermi level are averaged over about 0.1 eV.", "A label such as Sc1 counts that element's sites, in the structure's order.", "The formation energy is relative to hcp Sc (ferromagnetic in r²SCAN, unlike the real metal; the moments lower that metal by about 40 meV per Sc atom) and ferromagnetic fcc Ni.", "Our list of phases has no other structure of this formula, so none was compared."], "structure": {"cell": {"a": 7.954, "c": 14.798}, "sites": [["Sc", "3a", 0, 0, 0], ["Sc", "6c", 0, 0, 0.2087], ["Sc", "18f", 0.0137, 0.2513, 0.5928], ["Ni", "18f", 0.0205, 0.6081, 0.5645]], "relaxed_in": "r²SCAN", "before_relaxation": {"source": "a calculated one from the Open Quantum Materials Database", "space_group": "R-3", "cell": {"a": 7.945, "c": 14.896}, "sites": [["Sc", "3a", 0, 0, 0], ["Sc", "6c", 0, 0, 0.2076], ["Sc", "18f", 0.0107, 0.2487, 0.5928], ["Ni", "18f", 0.0213, 0.6099, 0.5656]]}}, "values": {"formation_energy_eV_per_atom": -0.352, "energy_above_hull_meV_per_atom": 36, "cohesive_energy_eV_per_atom": 4.63, "band_gap_eV": 0.0, "states_at_fermi_level_per_eV_per_atom": 1.22, "unenhanced_sommerfeld_coefficient_mJ_per_K2_per_mol_of_atoms": 2.88, "density_g_per_cm3": 4.65, "volume_Å3_per_atom": 18.02, "magnetic_order": "none", "dimensions_of_bonding": 3, "is_polar": false, "nearest_neighbours_Å": {"Ni–Ni": 2.48, "Sc–Ni": 2.58}, "neighbours": {"Sc1": "6 Ni at 2.74 Å and 8 Sc (2 at 3.09 and 6 at 3.19 Å)", "Sc2": "6 Ni (3 at 2.58 and 3 at 2.78 Å) and 10 Sc at 3.09 to 3.60 Å", "Sc3": "5 Ni at 2.65 to 3.00 Å and 9 Sc at 3.19 to 3.60 Å", "Ni": "1 Ni at 2.48 Å and 8 Sc at 2.58 to 3.00 Å"}, "lowest_mixture_of_other_formulas": [{"formula": "Sc2Ni", "space_group": "Pnma", "share_of_atoms": 0.6, "formation_energy_eV_per_atom": -0.337, "structure_is_by_analogy": true}, {"formula": "ScNi", "space_group": "Pm-3m", "share_of_atoms": 0.4, "formation_energy_eV_per_atom": -0.466, "structure_is_from": "the Materials Project"}], "energy_above_that_mixture_meV_per_atom": 36}, "notes_on_the_results": {"notes": ["The relaxed crystal is itself among the listed phases, one from OQMD.", "No lower state came from starting with parallel or opposed spins."]}, "run_times": {"relaxation_and_ground_state": ["The learned potential PET-OMat, first guess at the structure, which DFT may not use (15 atoms): 8 s on 4 vCPUs (Intel Xeon).", "r²SCAN single point, 9 runs (15 atoms): from 13 s (162 k-points, light settings) to 1.9 min (162 k-points, spin-polarised, light settings) on 4 vCPUs, summing to 8.2 min.", "r²SCAN single point, 9 runs (spin-polarised, light settings): from 12 s to 48 s (both of those: 15 atoms, 162 k-points) on 16 vCPUs, summing to 3.5 min.", "r²SCAN single point (30 atoms, 81 k-points, spin-polarised, light settings): 4 s on one H100 GPU.", "r²SCAN relaxation (15 atoms, 162 k-points, 5 steps): 17 s on 16 vCPUs (Intel Xeon).", "r²SCAN single point with band energies (15 atoms, 162 k-points, bands at 172 k-points): 32 s on 4 vCPUs (AMD EPYC 9R45).", "Together these used 96 vCPU-minutes and 4 s of an H100."]}}